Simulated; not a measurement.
{"material": "amorphous SiO₂/largely crystalline HfO₂ with an oxide layer of 50% Sn and 50% Sr", "family": "dipole layers between amorphous silica and largely crystalline hafnia", "design": {"dopant": "Sr", "codopant": "Sn", "share": 50}, "added_cations_1e14_per_cm2": {"Sn": 3.63, "Sr": 3.63}, "method": "Learned potentials made this structure. NEP89 quenched the two films, and PET-MAD relaxed them, and then, with every mass set to 25 u, melted the middle of the stack at 5000 K, held it at 3200 K for 4.5 ps, cooled it to 1400 K in 9 ps and then to 100 K, and relaxed it. r²SCAN at 500 eV (PAW, Γ point, dipole correction) then relaxed it for up to 12 steps, towards 0.12 eV/Å. Atoms tagged 0 stayed where the potentials put them, and those tagged 2 moved as one body. The undoped stacks' and crystalline oxides' values were calculated beforehand in the DFT code, with the same PAW files. A threshold shift is the vacuum step of a blank, which is the same stack with a layer of HfO₂, less this stack's.", "check_against_measurements": "This method missed its check: for six elements, differences between mean shifts were 0.32 V off, where 0.25 was allowed and predicting no change gives 0.44. That supports a large change's direction, and not its size. The other quantities are unchecked. No measured shift was compared for Sn. Measured with Sr alone, in other stacks: the most negative of five caps of unknown dose (Kirsch et al., Applied Physics Letters, 2008), whose shifts were 0.25 to 0.6 V in size (Sivasubramani et al., VLSI Symposium 2007).", "limits": "There is no silicon channel, gate metal or fixed charge, and the layer was put at the interface by hand. The potentials have no explicit long-range electrostatics. PET-MAD's energies favour large dipoles more than r²SCAN's do, so it probably exaggerates differences between layers. The slab's free faces can set its gap. The melt's height is fixed by an assumed volume for each oxide, which the added thickness mostly repeats.", "note": "This is one small glass. Its step scatters from glass to glass by 0.6 to 1.2 V, depending on the layer, so only the mean of many is a prediction. A state's shares are as the DFT code divides it among the atoms, and another division would give other shares.", "zero_of_the_shifts": "The blank only adds HfO₂ to HfO₂, which should shift nothing, yet its vacuum step lies 0.26 ± 0.05 V from that of the stack with no layer, for an unknown cause. So the zero of these shifts is unsure by about that much, and those from the blank were mostly more negative than the measured ones.", "threshold_shift_of_all_cells_V": {"mean": -0.624, "standard_error": 0.077, "cells": 123, "mean_from_the_stack_with_no_layer": -0.378}, "r2SCAN": {"vacuum_step_hafnia_less_silica_eV": 0.186, "slab_gap_eV": 2.203, "highest_filled_state_shares": {"O": 0.95, "Si": 0.0, "Hf": 0.05, "Sr": 0.0, "Sn": 0.0}, "lowest_empty_state_shares": {"O": 0.58, "Si": 0.04, "Hf": 0.04, "Sr": 0.01, "Sn": 0.34}, "threshold_shift_V": -1.555, "largest_force_left_eV_per_angstrom": 0.083, "dopants": {"Sn": {"effective_coordination_number": 4.86, "oxygen_bond_angstrom": 2.028, "share_of_its_oxygens_on_Si": 0.53, "share_of_its_oxygens_on_Hf": 0.35}, "Sr": {"effective_coordination_number": 5.98, "oxygen_bond_angstrom": 2.581, "share_of_its_oxygens_on_Si": 0.4, "share_of_its_oxygens_on_Hf": 0.55}}, "Si_O_Si_bridges": 42, "oxygens_on_one_Si": 12, "O_O_bonds": 0}, "structure_from_the_learned_potentials": {"cell_angstrom": [10.5, 10.5, 29.0], "elements": "O O Si O O O O Si Si O O Si O O O Si O O Si Si Si O O Si O O O Si O O Si Si O O O O O Si Si O O O Si Si O O Si O O Si O O O O O O O O O Si O Si Si O O O O Si Si O O Si Hf O O O Hf Hf O O O Hf O Hf O Hf Hf O O Hf Hf O O O O Hf O O O O Hf Hf O Hf Hf O O O O O O O O O Hf Hf Hf Hf O O O O O Hf O O Hf O O O O Hf O O O Hf Hf O O O Hf O O O O O Sr Sn O Sn O O O O O O O O O Sr Sn Sr Sr Sn", "tags": "10001011101011000110110111110011001110110101000100010101111001010000100011221212111121222222212221121212211211221112122212211111111212221122122111111111111111111111", "positions_angstrom": [[9.589, 1.031, 11.295], [0.514, 7.755, 7.97], [7.578, 5.099, 6.009], [5.448, 2.96, 7.363], [2.566, 0.177, 10.921], [6.96, 9.418, 5.792], [8.094, 6.358, 11.517], [9.458, 4.292, 13.622], [2.58, 0.582, 9.35], [1.35, 4.02, 5.424], [3.665, 3.398, 17.335], [0.034, 3.964, 6.409], [1.231, 1.515, 9.399], [5.209, 1.899, 15.671], [3.249, 5.728, 5.655], [6.077, 6.374, 8.263], [7.47, 6.648, 5.435], [9.766, 5.977, 9.602], [10.406, 0.744, 9.896], [3.808, 7.034, 6.419], [5.707, 2.921, 10.873], [6.476, 4.196, 11.499], [5.039, 7.69, 5.59], [9.159, 9.886, 11.236], [2.751, 5.689, 12.383], [6.374, 10.382, 13.205], [6.783, 1.928, 10.17], [6.558, 5.828, 11.338], [6.71, 7.757, 7.696], [0.316, 5.029, 7.6], [6.673, 0.347, 9.752], [3.81, 1.949, 16.557], [4.504, 6.445, 7.793], [2.979, 3.756, 7.496], [7.82, 9.865, 10.335], [1.356, 9.275, 13.14], [0.132, 3.416, 14.242], [4.164, 3.02, 8.32], [9.558, 5.793, 11.18], [10.487, 9.609, 10.263], [4.05, 3.232, 5.172], [1.806, 6.12, 9.717], [5.555, 2.891, 5.757], [2.512, 9.483, 12.034], [9.461, 0.794, 8.603], [3.743, 1.508, 8.728], [9.966, 0.881, 7.073], [5.378, 10.302, 10.634], [0.534, 10.145, 6.761], [2.902, 4.169, 5.904], [2.411, 9.718, 8.5], [6.102, 6.229, 9.844], [6.595, 4.036, 5.244], [5.697, 6.574, 12.444], [0.008, 2.388, 6.797], [9.027, 8.948, 12.498], [3.822, 10.095, 12.868], [2.703, 8.068, 11.267], [0.347, 6.751, 11.813], [0.559, 6.25, 8.611], [9.084, 4.483, 5.843], [5.162, 0.283, 12.193], [1.488, 8.949, 7.414], [4.63, 3.564, 9.8], [8.576, 0.774, 6.263], [6.12, 1.372, 5.582], [6.996, 5.216, 7.544], [7.029, 0.372, 6.518], [2.009, 6.604, 11.283], [2.605, 8.134, 6.529], [6.599, 0.377, 8.142], [6.583, 7.89, 6.071], [3.12, 4.026, 19.435], [5.178, 9.202, 19.459], [6.479, 5.679, 23.82], [1.56, 0.431, 22.014], [6.894, 3.354, 18.956], [2.671, 9.178, 22.296], [9.451, 5.904, 14.042], [9.337, 3.93, 21.816], [8.275, 7.5, 17.829], [4.866, 5.331, 17.191], [0.341, 0.953, 18.942], [9.939, 4.208, 19.796], [4.037, 2.181, 23.784], [1.626, 6.525, 16.769], [0.085, 0.428, 23.401], [4.09, 0.432, 21.82], [9.286, 2.181, 23.775], [2.674, 2.181, 22.305], [7.921, 5.678, 22.292], [9.284, 5.684, 23.771], [6.481, 9.174, 23.82], [8.463, 10.172, 17.828], [1.228, 2.179, 23.828], [5.336, 0.425, 23.405], [4.088, 3.928, 21.821], [2.767, 9.331, 20.089], [0.25, 5.977, 19.776], [6.806, 3.926, 22.013], [6.74, 8.796, 18.26], [5.334, 7.426, 23.398], [2.593, 1.761, 15.488], [5.335, 3.927, 23.406], [7.923, 2.178, 22.298], [8.833, 3.733, 18.192], [0.248, 7.87, 17.927], [1.557, 3.929, 22.015], [8.199, 5.591, 20.136], [3.076, 5.787, 18.036], [9.335, 7.428, 21.809], [6.807, 0.427, 22.011], [2.983, 5.843, 20.314], [0.395, 5.113, 16.706], [9.141, 0.353, 19.692], [0.082, 3.929, 23.404], [9.576, 8.929, 16.654], [2.671, 5.681, 22.298], [1.227, 5.681, 23.822], [9.339, 0.433, 21.813], [3.131, 2.119, 20.182], [4.085, 7.426, 21.814], [6.48, 2.175, 23.824], [4.351, 0.589, 19.638], [0.593, 7.83, 15.354], [1.202, 3.61, 19.061], [1.32, 9.66, 18.641], [8.278, 2.211, 20.18], [5.239, 4.495, 19.12], [6.208, 9.421, 16.468], [3.594, 0.72, 17.674], [0.082, 7.428, 23.396], [7.897, 9.104, 20.105], [1.554, 7.429, 22.004], [4.037, 9.177, 23.771], [7.921, 9.178, 22.29], [9.408, 7.364, 19.672], [10.432, 9.172, 19.987], [6.805, 7.428, 22.003], [1.229, 9.176, 23.82], [3.773, 7.541, 19.348], [9.286, 9.179, 23.766], [4.036, 5.681, 23.776], [6.518, 3.895, 16.986], [8.002, 3.753, 14.258], [4.576, 4.066, 13.781], [2.732, 9.625, 15.403], [6.484, 8.943, 14.599], [5.917, 1.634, 19.103], [10.172, 7.792, 13.614], [3.168, 6.0, 15.493], [0.607, 10.183, 16.693], [9.671, 4.362, 11.948], [8.449, 8.437, 14.943], [5.886, 5.639, 15.381], [2.735, 8.317, 17.733], [4.988, 1.941, 12.03], [4.72, 8.068, 14.46], [5.434, 7.052, 18.134], [8.524, 5.46, 16.419], [6.124, 3.556, 14.948], [2.375, 3.13, 13.407], [0.532, 2.605, 16.853], [4.404, 6.12, 13.895]]}, "structure_after_r2SCAN": {"cell_angstrom": [10.5, 10.5, 29.0], "elements": "O O Si O O O O Si Si O O Si O O O Si O O Si Si Si O O Si O O O Si O O Si Si O O O O O Si Si O O O Si Si O O Si O O Si O O O O O O O O O Si O Si Si O O O O Si Si O O Si Hf O O O Hf Hf O O O Hf O Hf O Hf Hf O O Hf Hf O O O O Hf O O O O Hf Hf O Hf Hf O O O O O O O O O Hf Hf Hf Hf O O O O O Hf O O Hf O O O O Hf O O O Hf Hf O O O Hf O O O O O Sr Sn O Sn O O O O O O O O O Sr Sn Sr Sr Sn", "tags": "10001011101011000110110111110011001110110101000100010101111001010000100011221212111121222222212221121212211211221112122212211111111212221122122111111111111111111111", "positions_angstrom": [[9.606, 1.097, 11.266], [0.514, 7.755, 7.97], [7.578, 5.099, 6.009], [5.448, 2.96, 7.363], [2.55, 0.281, 10.893], [6.96, 9.418, 5.792], [8.135, 6.448, 11.507], [9.614, 4.547, 13.654], [2.566, 0.601, 9.323], [1.35, 4.02, 5.424], [3.865, 3.882, 17.257], [0.034, 3.964, 6.409], [1.228, 1.548, 9.321], [5.452, 2.302, 15.716], [3.249, 5.728, 5.655], [6.077, 6.374, 8.263], [7.47, 6.648, 5.435], [9.781, 6.005, 9.603], [10.422, 0.789, 9.88], [3.808, 7.034, 6.419], [5.734, 3.033, 10.846], [6.512, 4.297, 11.475], [5.039, 7.69, 5.59], [9.155, 9.959, 11.212], [2.797, 5.86, 12.351], [6.439, 10.652, 13.147], [6.792, 2.02, 10.133], [6.604, 5.929, 11.324], [6.71, 7.757, 7.696], [0.316, 5.029, 7.6], [6.67, 0.43, 9.75], [4.015, 2.415, 16.527], [4.504, 6.445, 7.793], [2.979, 3.756, 7.496], [7.807, 9.946, 10.333], [1.378, 9.424, 13.071], [0.304, 3.717, 14.291], [4.164, 3.02, 8.32], [9.62, 5.934, 11.196], [10.486, 9.662, 10.247], [4.05, 3.232, 5.172], [1.83, 6.183, 9.692], [5.555, 2.891, 5.757], [2.562, 9.602, 12.004], [9.461, 0.794, 8.603], [3.743, 1.508, 8.728], [9.966, 0.881, 7.073], [5.369, 10.428, 10.628], [0.534, 10.145, 6.761], [2.902, 4.169, 5.904], [2.411, 9.718, 8.5], [6.131, 6.268, 9.827], [6.595, 4.036, 5.244], [5.72, 6.755, 12.337], [0.008, 2.388, 6.797], [9.031, 9.016, 12.459], [3.844, 10.263, 12.834], [2.759, 8.201, 11.212], [0.399, 6.938, 11.746], [0.559, 6.25, 8.611], [9.084, 4.483, 5.843], [5.183, 0.456, 12.176], [1.488, 8.949, 7.414], [4.639, 3.628, 9.762], [8.576, 0.774, 6.263], [6.12, 1.372, 5.582], [6.996, 5.216, 7.544], [7.029, 0.372, 6.518], [2.047, 6.739, 11.24], [2.605, 8.134, 6.529], [6.599, 0.377, 8.142], [6.583, 7.89, 6.071], [3.326, 4.569, 19.386], [5.376, 9.745, 19.37], [6.675, 6.247, 23.728], [1.756, 0.999, 21.922], [7.108, 3.919, 18.93], [2.867, 9.746, 22.204], [9.596, 6.18, 13.998], [9.533, 4.498, 21.724], [8.471, 8.028, 17.761], [5.064, 5.85, 17.146], [0.524, 1.489, 18.813], [10.148, 4.734, 19.711], [4.233, 2.749, 23.693], [1.775, 6.995, 16.765], [0.281, 0.996, 23.31], [4.286, 1.0, 21.728], [9.482, 2.749, 23.684], [2.87, 2.749, 22.213], [8.117, 6.246, 22.201], [9.48, 6.252, 23.68], [6.677, 9.742, 23.729], [8.66, 10.696, 17.714], [1.424, 2.747, 23.736], [5.532, 0.993, 23.313], [4.284, 4.496, 21.729], [2.963, 9.875, 20.005], [0.439, 6.513, 19.666], [7.003, 4.494, 21.922], [6.934, 9.325, 18.185], [5.53, 7.994, 23.307], [2.836, 2.178, 15.428], [5.531, 4.495, 23.314], [8.119, 2.746, 22.206], [9.037, 4.255, 18.115], [0.444, 8.405, 17.878], [1.754, 4.497, 21.923], [8.381, 6.131, 20.029], [3.281, 6.282, 17.961], [9.531, 7.996, 21.717], [7.003, 0.995, 21.919], [3.158, 6.41, 20.222], [0.56, 5.586, 16.643], [9.336, 0.891, 19.594], [0.278, 4.497, 23.312], [9.778, 9.424, 16.58], [2.867, 6.249, 22.207], [1.423, 6.249, 23.73], [9.535, 1.001, 21.722], [3.324, 2.661, 20.098], [4.281, 7.994, 21.723], [6.676, 2.743, 23.733], [4.56, 1.136, 19.593], [0.71, 8.205, 15.33], [1.407, 4.154, 18.987], [1.523, 10.204, 18.561], [8.499, 2.766, 20.092], [5.424, 5.04, 19.052], [6.354, 9.893, 16.37], [3.758, 1.206, 17.649], [0.278, 7.996, 23.304], [8.084, 9.664, 20.007], [1.75, 7.997, 21.912], [4.233, 9.745, 23.679], [8.117, 9.746, 22.199], [9.604, 7.902, 19.601], [10.62, 9.738, 19.898], [7.001, 7.996, 21.911], [1.425, 9.744, 23.729], [3.982, 8.092, 19.281], [9.482, 9.747, 23.674], [4.232, 6.249, 23.684], [6.712, 4.398, 16.964], [8.153, 4.028, 14.246], [4.728, 4.391, 13.825], [3.005, 10.06, 15.421], [6.665, 9.26, 14.571], [6.108, 2.2, 19.058], [10.311, 8.041, 13.596], [3.297, 6.484, 15.436], [0.835, 10.646, 16.573], [9.802, 4.529, 11.982], [8.613, 8.781, 14.928], [6.071, 6.055, 15.295], [2.933, 8.821, 17.658], [4.968, 2.102, 11.99], [4.926, 8.396, 14.369], [5.64, 7.582, 18.047], [8.699, 5.968, 16.383], [6.302, 3.957, 14.983], [2.542, 3.457, 13.375], [0.758, 3.081, 16.8], [4.528, 6.438, 13.875]]}, "run_times": ["melt and quench of 2 cells with the learned potential PET-MAD, 64 runs (164 atoms): 2,154 to 6,388 s each on 4 vCPUs (AMD EPYC, Intel Xeon).", "r²SCAN relaxation, 127 runs (164 atoms): 113 to 1,072 s each on 16 vCPUs (AMD EPYC, Intel Xeon).", "HSE06 single point, 3 runs (164 atoms): 432 to 1,224 s each on 16 vCPUs (AMD EPYC, Intel Xeon)."]}